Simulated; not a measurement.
{"material": "amorphous B₀.₈P₀.₂O₁.₇ on monolayer WS₂", "family": "amorphous insulators on monolayer channels", "design": {"channel": "WS2", "host": "B", "guest": "P", "share": 0.2, "nitrogen": 0}, "what": "one cell of amorphous B₀.₈P₀.₂O₁.₇", "formula": "B37O78P9", "method": "Quenched from the melt with the learned potential PET-MAD, which also gave the vibrations, and relaxed with its cell in r²SCAN (our DFT code). The gap with vibrations is from one snapshot, so its difference from the gap at rest is noisy. A gap is at Γ. It passes over one filled level for every 20 anions, and up to as many empty ones that are spread over fewer than ten atoms. The optical permittivity is from r²SCAN in VASP.", "check_against_measurements": {"summary": "This method failed its check, against 20 barriers for holes by photoemission on MoS₂ and WS₂ of one or more layers. A change of insulator was 1.31 eV off (root mean square), where 0.5 was allowed and predicting no change gives 1.28. The values were 1.0 eV off, and the worst, one each of TiO₂ and ZnO, 2.5 eV. Three changes of channel on silica were 0.95 eV off, against 0.57. Six conduction edges by internal photoemission were from 0.4 eV too low to 1.4 eV too high. These figures are from before hydrogen was tethered to the anions in the melt. The channel's gap, which the barrier for electrons subtracts, is unchecked, as are the density, the permittivity and the bonds.", "properties": {}}, "caveats": ["By our own rule, a cell is partly crystallised if its cations' strongest Bragg peak is over half a perfect crystal's. Glassy ones have 0.15 to 0.4 of it, and some lie between.", "The hybrid's gaps of these glasses can miss those of real films by about 2 eV either way. Silica's is 9.9 eV against a measured 8.9 (Afanas'ev and Stesmans, 2000)."], "quench_ps": 13.8, "partly_crystallised": false, "density_g_cm3": 1.617, "optical_permittivity_zz": 1.868, "gap_ev": {"r2scan": 6.24, "hse06": 7.244, "dielectric_dependent_pbe0": 10.808, "dielectric_dependent_pbe0_with_vibrations": 10.395}, "cations": {"B": {"anions_around": 3.108, "median_bond_angstrom": 1.371}, "P": {"anions_around": 4.0, "median_bond_angstrom": 1.544}}, "largest_force_left_ev_angstrom": 0.345, "structure_from_learned_potential": {"lattice_angstrom": [[12.966, 0.0, 0.0], [0.0, 12.966, 0.0], [0.0, 0.0, 12.966]], "sites_fractional": [["B", 0.9747, 0.6976, 0.8891], ["O", 0.9473, 0.12, 0.396], ["O", 0.0668, 0.7581, 0.631], ["O", 0.0111, 0.2731, 0.609], ["B", 0.7346, 0.9523, 0.4602], ["B", 0.3306, 0.033, 0.815], ["O", 0.2077, 0.0863, 0.0598], ["P", 0.9187, 0.0247, 0.3452], ["B", 0.004, 0.5816, 0.0266], ["B", 0.0646, 0.8131, 0.5421], ["B", 0.5469, 0.5238, 0.1084], ["O", 0.5179, 0.2277, 0.0075], ["O", 0.1214, 0.2823, 0.4237], ["O", 0.7362, 0.8524, 0.4811], ["O", 0.788, 0.1697, 0.7919], ["B", 0.7061, 0.6414, 0.1318], ["B", 0.8735, 0.6283, 0.5788], ["O", 0.7177, 0.1387, 0.2718], ["B", 0.7366, 0.1448, 0.7056], ["B", 0.2443, 0.9389, 0.2404], ["O", 0.5905, 0.1921, 0.5103], ["P", 0.7946, 0.1696, 0.9137], ["O", 0.5813, 0.4246, 0.1214], ["O", 0.1769, 0.6621, 0.2536], ["O", 0.5197, 0.7758, 0.9961], ["O", 0.0549, 0.4985, 0.0687], ["O", 0.8931, 0.403, 0.6484], ["O", 0.7715, 0.1647, 0.6053], ["O", 0.4586, 0.0816, 0.2876], ["O", 0.3903, 0.6522, 0.9647], ["O", 0.8294, 0.488, 0.3275], ["O", 0.1983, 0.8475, 0.2626], ["O", 0.4095, 0.1888, 0.1523], ["B", 0.0719, 0.1891, 0.6131], ["O", 0.872, 0.0369, 0.2327], ["O", 0.1546, 0.0138, 0.7042], ["O", 0.2979, 0.2846, 0.3381], ["O", 0.6405, 0.9062, 0.0362], ["O", 0.6776, 0.2836, 0.1757], ["B", 0.9776, 0.8103, 0.3656], ["B", 0.4494, 0.1796, 0.2501], ["O", 0.4728, 0.2644, 0.3077], ["O", 0.3512, 0.9384, 0.2345], ["P", 0.6586, 0.124, 0.5667], ["B", 0.8539, 0.6851, 0.0257], ["B", 0.7654, 0.0445, 0.2606], ["O", 0.2985, 0.1117, 0.7534], ["B", 0.0007, 0.7105, 0.6965], ["B", 0.7824, 0.519, 0.2387], ["P", 0.189, 0.3391, 0.3559], ["O", 0.0932, 0.9177, 0.5491], ["O", 0.1542, 0.3666, 0.2422], ["O", 0.8495, 0.5363, 0.5334], ["O", 0.2207, 0.4496, 0.4006], ["O", 0.0331, 0.0955, 0.5824], ["B", 0.4239, 0.2033, 0.0496], ["O", 0.3451, 0.5865, 0.4695], ["O", 0.79, 0.9952, 0.3771], ["B", 0.2655, 0.6204, 0.216], ["B", 0.4361, 0.9963, 0.2296], ["O", 0.2969, 0.026, 0.9154], ["O", 0.755, 0.7001, 0.06], ["O", 0.037, 0.7739, 0.4512], ["O", 0.5101, 0.9615, 0.158], ["B", 0.5641, 0.8664, 0.9712], ["B", 0.9434, 0.3182, 0.8821], ["O", 0.916, 0.6149, 0.0753], ["B", 0.3803, 0.6103, 0.0616], ["B", 0.6735, 0.3872, 0.154], ["O", 0.6079, 0.6089, 0.1106], ["O", 0.1898, 0.0266, 0.2298], ["O", 0.1674, 0.1931, 0.6589], ["O", 0.6248, 0.0956, 0.0768], ["P", 0.1215, 0.7655, 0.2119], ["O", 0.8203, 0.0722, 0.9623], ["P", 0.3264, 0.5122, 0.3888], ["O", 0.0048, 0.7355, 0.7975], ["B", 0.8149, 0.7803, 0.4622], ["B", 0.207, 0.1071, 0.7033], ["O", 0.6721, 0.0141, 0.5197], ["P", 0.6214, 0.9864, 0.1206], ["O", 0.9628, 0.2984, 0.7823], ["O", 0.6994, 0.9701, 0.2059], ["O", 0.9644, 0.9513, 0.6953], ["B", 0.12, 0.293, 0.1719], ["O", 0.3442, 0.1869, 0.9842], ["B", 0.7245, 0.2416, 0.2612], ["B", 0.2799, 0.1016, 0.9869], ["O", 0.0336, 0.622, 0.9348], ["B", 0.8776, 0.4374, 0.5499], ["O", 0.8853, 0.7312, 0.9366], ["B", 0.1795, 0.1047, 0.1601], ["O", 0.7523, 0.6177, 0.2247], ["O", 0.8675, 0.2631, 0.9357], ["O", 0.4107, 0.7922, 0.8496], ["O", 0.6856, 0.2152, 0.9477], ["B", 0.4391, 0.7382, 0.9361], ["O", 0.8846, 0.3707, 0.4667], ["O", 0.1389, 0.1928, 0.1965], ["B", 0.3955, 0.326, 0.3421], ["O", 0.9963, 0.3904, 0.9352], ["O", 0.7639, 0.3042, 0.3378], ["O", 0.8706, 0.785, 0.3755], ["O", 0.7597, 0.446, 0.1641], ["P", 0.8653, 0.3717, 0.3478], ["O", 0.3002, 0.6442, 0.1197], ["O", 0.9841, 0.9294, 0.3587], ["O", 0.9478, 0.3376, 0.2798], ["B", 0.0432, 0.4023, 0.0299], ["O", 0.4436, 0.5329, 0.093], ["O", 0.0183, 0.7697, 0.269], ["B", 0.4451, 0.8909, 0.837], ["O", 0.935, 0.6333, 0.6635], ["O", 0.1138, 0.7714, 0.0996], ["O", 0.6384, 0.1037, 0.6904], ["O", 0.3949, 0.9595, 0.7768], ["B", 0.9556, 0.3243, 0.6799], ["O", 0.8275, 0.7147, 0.5422], ["P", 0.0533, 0.9894, 0.6379], ["B", 0.6099, 0.1813, 0.0119], ["O", 0.4122, 0.4243, 0.3768], ["O", 0.3235, 0.5533, 0.2744], ["O", 0.5317, 0.9248, 0.8907], ["O", 0.0806, 0.3167, 0.0782]]}, "structure_after_r2scan": {"lattice_angstrom": [[13.046, 0.119, 1.209], [0.119, 13.39, -0.343], [1.209, -0.343, 11.448]], "sites_fractional": [["B", 0.0174, 0.6726, 0.8668], ["O", 0.0112, 0.0856, 0.2974], ["O", 0.0672, 0.8115, 0.6068], ["O", 0.023, 0.2992, 0.6494], ["B", 0.7832, 0.9376, 0.4533], ["B", 0.2844, 0.0189, 0.8227], ["O", 0.1452, 0.0855, 0.1213], ["P", 0.9374, 0.001, 0.2889], ["B", 0.0122, 0.5495, 0.0086], ["B", 0.0588, 0.8442, 0.4995], ["B", 0.5432, 0.4864, 0.0684], ["O", 0.4867, 0.1928, 0.0048], ["O", 0.048, 0.4364, 0.4665], ["O", 0.7906, 0.8436, 0.405], ["O", 0.8442, 0.1142, 0.8338], ["B", 0.6868, 0.6071, 0.1088], ["B", 0.9082, 0.6465, 0.5501], ["O", 0.7688, 0.1524, 0.248], ["B", 0.8187, 0.0519, 0.7343], ["B", 0.2381, 0.9876, 0.2952], ["O", 0.5784, 0.0825, 0.6842], ["P", 0.7864, 0.1526, 0.9552], ["O", 0.5645, 0.3944, 0.1076], ["O", 0.2737, 0.7367, 0.2305], ["O", 0.5627, 0.7673, 0.9412], ["O", 0.0602, 0.4745, 0.0548], ["O", 0.9011, 0.4341, 0.6549], ["O", 0.7829, 0.1121, 0.6462], ["O", 0.4376, 0.1118, 0.3253], ["O", 0.4791, 0.6281, 0.8737], ["O", 0.7904, 0.4873, 0.3308], ["O", 0.1891, 0.9071, 0.2549], ["O", 0.3687, 0.2092, 0.1902], ["B", 0.0651, 0.2076, 0.6309], ["O", 0.8803, 0.0111, 0.1849], ["O", 0.1057, 0.0151, 0.6876], ["O", 0.2278, 0.3547, 0.4112], ["O", 0.622, 0.8978, 0.052], ["O", 0.6508, 0.2709, 0.1933], ["B", 0.0189, 0.793, 0.2921], ["B", 0.3989, 0.2001, 0.2954], ["O", 0.3969, 0.2818, 0.3722], ["O", 0.3347, 0.9647, 0.3207], ["P", 0.6844, 0.0426, 0.6585], ["B", 0.8571, 0.6394, 0.9931], ["B", 0.7871, 0.0641, 0.1749], ["O", 0.2705, 0.063, 0.7208], ["B", 0.0354, 0.728, 0.6662], ["B", 0.745, 0.5061, 0.2369], ["P", 0.1444, 0.4291, 0.3782], ["O", 0.048, 0.952, 0.5006], ["O", 0.1371, 0.4005, 0.2489], ["O", 0.8825, 0.5542, 0.514], ["O", 0.2027, 0.5326, 0.3696], ["O", 0.0118, 0.1307, 0.5806], ["B", 0.3877, 0.178, 0.0731], ["O", 0.3254, 0.6357, 0.4744], ["O", 0.8525, 0.0107, 0.4079], ["B", 0.3391, 0.6601, 0.1787], ["B", 0.4234, 0.014, 0.3007], ["O", 0.2106, 0.0397, 0.9225], ["O", 0.7517, 0.652, 0.0214], ["O", 0.0616, 0.7893, 0.401], ["O", 0.5106, 0.9535, 0.2447], ["B", 0.5564, 0.8655, 0.9744], ["B", 0.9083, 0.3102, 0.9158], ["O", 0.906, 0.566, 0.0438], ["B", 0.4412, 0.5898, 0.9799], ["B", 0.6467, 0.3665, 0.1557], ["O", 0.5951, 0.5716, 0.0874], ["O", 0.1971, 0.0798, 0.309], ["O", 0.1575, 0.1835, 0.6623], ["O", 0.5729, 0.0788, 0.0995], ["P", 0.2074, 0.8123, 0.1672], ["O", 0.7916, 0.0762, 0.0452], ["P", 0.3188, 0.5623, 0.3797], ["O", 0.0686, 0.7164, 0.7697], ["B", 0.8588, 0.7635, 0.4055], ["B", 0.1811, 0.0892, 0.6911], ["O", 0.7048, 0.9647, 0.5471], ["P", 0.6045, 0.982, 0.1506], ["O", 0.8823, 0.3288, 0.8115], ["O", 0.6976, 0.9935, 0.208], ["O", 0.9147, 0.9903, 0.685], ["B", 0.1108, 0.3055, 0.2016], ["O", 0.3164, 0.1376, 0.0177], ["B", 0.7219, 0.2422, 0.2612], ["B", 0.2216, 0.0881, 0.0271], ["O", 0.0681, 0.6059, 0.9239], ["B", 0.8977, 0.458, 0.5407], ["O", 0.9127, 0.6944, 0.9074], ["B", 0.1202, 0.1203, 0.2442], ["O", 0.7142, 0.5994, 0.2183], ["O", 0.8391, 0.2487, 0.9904], ["O", 0.4335, 0.7944, 0.8271], ["O", 0.6706, 0.1784, 0.9503], ["B", 0.4902, 0.7298, 0.8775], ["O", 0.8562, 0.3829, 0.4737], ["O", 0.1179, 0.2271, 0.2654], ["B", 0.3344, 0.3641, 0.3881], ["O", 0.9913, 0.3457, 0.9512], ["O", 0.7411, 0.3093, 0.3505], ["O", 0.9285, 0.7334, 0.3054], ["O", 0.7286, 0.4273, 0.1606], ["P", 0.8371, 0.3794, 0.3454], ["O", 0.3777, 0.6538, 0.0612], ["O", 0.9873, 0.8995, 0.2744], ["O", 0.9255, 0.3485, 0.2506], ["B", 0.0474, 0.3748, 0.0373], ["O", 0.4653, 0.4944, 0.0066], ["O", 0.0989, 0.7639, 0.1879], ["B", 0.4262, 0.8945, 0.8625], ["O", 0.9746, 0.6571, 0.6277], ["O", 0.258, 0.8327, 0.0465], ["O", 0.7278, 0.989, 0.7616], ["O", 0.3678, 0.9574, 0.8152], ["B", 0.9354, 0.3542, 0.7022], ["O", 0.86, 0.7276, 0.5142], ["P", 0.0184, 0.0205, 0.6143], ["B", 0.5761, 0.1515, 0.017], ["O", 0.3764, 0.4575, 0.3839], ["O", 0.3676, 0.588, 0.2489], ["O", 0.4888, 0.9308, 0.9408], ["O", 0.0965, 0.3031, 0.0867]]}, "run_times": ["r²SCAN and HSE06 on the channel in our DFT code, 2 runs (3 to 12 atoms): 22 to 28 s each on 16 vCPUs (AMD EPYC, Intel Xeon).", "melt, quench and vibrations of the glass with PET-MAD, 6 runs (124 atoms): 1,064 to 1,942 s each on 4 vCPUs (Intel Xeon).", "r²SCAN relaxation of the glass in our DFT code, 6 runs (124 atoms): 402 to 714 s each on 16 vCPUs (AMD EPYC).", "levels of the glass in our DFT code, once with HSE06 and twice with dielectric-dependent PBE0, 6 runs (124 atoms): 261 to 465 s each on 16 vCPUs (AMD EPYC, Intel Xeon).", "melt and quench of the film with PET-MAD, 16 runs (147 atoms): 931 to 3,254 s each on 4 vCPUs (AMD EPYC, Intel Xeon).", "relaxation of the sheet on the film with PET-MAD and D3, 16 runs (183 atoms): 341 to 824 s each on 4 vCPUs (AMD EPYC, Intel Xeon).", "r²SCAN+rVV10 relaxation of the stack in our DFT code, 16 runs (183 atoms): 63 to 159 s each on 16 vCPUs (AMD EPYC)."]}